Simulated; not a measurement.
{"formula": "Nd2NiO4", "space_group": "Cmce", "property": "band gap and magnetic moments under pressure", "method": {"name": "r²SCAN+U (U = 2.4 eV on Ni), from cells of slightly less and more volume with the shape and atoms relaxed, at 0 K", "program": "our DFT code", "known_error": "In our tests of r²SCAN on nine mostly stiff crystals without moments, the gap's dE/d ln V was on average 1.0 eV from the measured one and its dE/dP 7 meV per GPa, though a soft crystal's error per GPa can be many times that, and those tests say nothing of a magnet's slopes; none of those tests used our PAW files with 4f in the core."}, "notes": ["The remaining notes are on the crystal's structure and ground state.", "Nd is calculated as trivalent, with its 4f electrons held in the core, so their moment and levels are left out. Its PAW file is pslibrary's, regenerated with an added f projector that was set by agreement with VASP.", "In our tests on oxides of divalent Mn or Ni, the gap in r²SCAN with a U was mostly too narrow, by up to 1.8 eV.", "r²SCAN+U can choose the wrong magnetic order, or give one to a crystal that really has none."], "caution": "Some of these results are doubtful; see the notes after them.", "structure": {"cell": {"a": 5.366, "b": 12.156, "c": 5.627}, "sites": [["Nd", "8f", 0, 0.1364, 0.4831], ["Ni", "4a", 0, 0, 0], ["O", "8e", 0.25, 0.4821, 0.25], ["O", "8f", 0, 0.1786, 0.0654]], "relaxed_in": "r²SCAN+U (U = 2.4 eV on Ni)", "starting_structure": "a measured one from the Crystallography Open Database"}, "values": {"gap_slope_with_pressure_meV_per_GPa": null, "gap_slope_with_log_volume_eV": null, "least_direct_gap_slope_with_log_volume_eV": null, "log_moment_slope_with_log_volume": 0.09, "hydrostatic_bulk_modulus_GPa": 153}, "ground_state": {"method": "r²SCAN+U", "program": "our DFT code", "energy_above_hull_meV_per_atom": 28, "band_gap_eV": 2.75, "magnetic_order_without_4f_moments": "antiferromagnetic"}, "notes_on_the_results": {"notes": ["With 2% less and more volume (steps of 0.02 in ln V), and the shape and atoms relaxed, in the same magnetic order, the pressure changes by +3.19 and −2.92 GPa, which is a bulk modulus of 153 GPa. Each 1% of volume changes a by 0.36%, b by 0.23% and c by 0.41%.", "The r²SCAN+U gap changes by −159 meV when squeezed and by +141 meV when stretched. Those make no single slope. The squeezed side alone gives a dE/d ln V of 7.97 eV and the stretched side 7.04, and neither counts as a result.", "The least direct gap changes by −113 meV when squeezed and by +1 meV when stretched. Those make no single slope. The squeezed side alone gives a dE/d ln V of 5.65 eV and the stretched side 0.07, and neither counts as a result.", "The integral of the spin density's size, which is 0.28 μB per atom, changes by −0.20% when squeezed and by +0.18% when stretched, so d ln m/d ln V is 0.09."]}, "run_times": {"this_property": ["Our DFT code, r²SCAN+U relaxation in a fixed cell, 8 runs (14 atoms, 200 k-points, spin-polarised): from 13 s (1 step) to 40 s (5 steps) on 16 vCPUs (AMD EPYC), summing to 3.6 min.", "Our DFT code, r²SCAN+U single point with band energies, 3 runs (14 atoms, 200 k-points, spin-polarised): from 17 s (bands at 65 k-points) to 21 s (bands at 71 k-points) on 16 vCPUs (AMD EPYC), summing to 58 s.", "Together these used 73 vCPU-minutes."]}}